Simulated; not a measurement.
{"formula": "Ba3CaGe2O8", "space_group": "P-3m1", "property": "dielectric response", "method": {"name": "r²SCAN perturbation theory, at 0 K", "program": "dft", "known_error": "In our tests against measurements, in r²SCAN, electronic permittivities of main-group and closed-shell compounds were typically 4% too high (65 crystals)."}, "notes": ["The indices and the reflectance, at normal incidence, hold well below the gap and above the vibrations, and the polarisability is by Clausius and Mossotti's relation. A single permittivity is a mean over directions, and the single index and the reflectance follow from the mean electronic permittivity. The principal indices are listed lowest first, and the birefringence is their spread.", "Tensors have x along a and y in the plane of a and b, and a Born tensor is that of the atom at its site's listed position, with a row for each direction of the field. An element's sites are numbered in the structure's order.", "The listed frequencies are harmonic, at Γ and transverse, with each degenerate set given once, and a negative one is imaginary. Stability away from Γ wasn't calculated.", "The remaining notes are on the crystal's structure and ground state.", "The gap in r²SCAN is typically 20 to 30% too narrow, by our tests."], "caution": "Some of these results are doubtful; see the notes after them.", "values": {"static_permittivity": null, "electronic_permittivity": 3.42, "ionic_permittivity": null, "refractive_index": 1.85, "principal_refractive_indices": [1.823, 1.823, 1.898], "birefringence": 0.074, "reflectance_below_the_gap": 0.089, "electronic_polarisability_Å3_per_formula_unit": 24.0, "static_permittivity_tensor": null, "electronic_permittivity_tensor": [[3.32, 0, 0], [0, 3.32, 0], [0, 0, 3.6]], "born_charges_e": [{"site": "Ba1", "mean": 2.69, "tensor": [[2.61, 0, 0], [0, 2.61, 0], [0, 0, 2.85]]}, {"site": "Ba2", "mean": 2.72, "tensor": [[2.52, 0, 0], [0, 2.52, 0], [0, 0, 3.12]]}, {"site": "Ca", "mean": 2.65, "tensor": [[2.61, 0, 0], [0, 2.61, 0], [0, 0, 2.75]]}, {"site": "Ge", "mean": 3.06, "tensor": [[2.95, 0, 0], [0, 2.95, 0], [0, 0, 3.29]]}, {"site": "O1", "mean": -2.03, "tensor": [[-1.49, 0, 0], [0, -1.49, 0], [0, 0, -3.13]]}, {"site": "O2", "mean": -2.14, "tensor": [[-2.36, 0.28, -0.29], [0.28, -2.03, 0.17], [-0.24, 0.14, -2.03]]}], "infrared_active_frequencies_cm-1": [-55, 97, 101, 110, 156, 244, 289, 291, 339, 345, 704, 766, 823], "permittivity_that_each_adds": null, "other_optical_frequencies_cm-1": [79, 82, 100, 102, 116, 149, 208, 293, 352, 412, 704, 795, 802], "highest_polar_longitudinal_frequency_cm-1": 876}, "structure": {"cell": {"a": 5.895, "c": 7.492}, "sites": [["Ba", "1a", 0, 0, 0], ["Ba", "2d", "1/3", "2/3", 0.3403], ["Ca", "1b", 0, 0, 0.5], ["Ge", "2d", "1/3", "2/3", 0.7861], ["O", "2d", "1/3", "2/3", 0.0158], ["O", "6i", 0.1744, 0.8256, 0.692]], "relaxed_in": "r²SCAN", "starting_structure": "a calculated one from the Alexandria database"}, "ground_state": {"method": "r²SCAN", "program": "dft", "energy_above_hull_meV_per_atom": 0, "magnetic_order": "none"}, "notes_on_the_results": {"notes": ["The static permittivity is too unsure to count as a result. A vibration at Γ is imaginary, at 55i cm⁻¹, so in r²SCAN the crystal would distort, unless zero-point motion or heat holds it. The ions' response holds only at a minimum. Moving the atoms along the vibration at 55i cm⁻¹ would lower the space group to Cm or C2, or further, depending on how its components are combined. From the electrons and the real vibrations alone, the static permittivity would be 14.7 in the plane of a and b and 13.5 along c, with a mean of 14.3. That leaves out a polar vibration that came out imaginary or at zero, so a real crystal's value may be far higher for a field along that vibration's dipole.", "The lowest optical vibration's kinetic energy is 52% O and 45% Ba, and the highest one's 91% O.", "By site, the lowest vibration's kinetic energy is 45% O1 and 44% Ba1.", "The structure's symmetry forbids piezoelectricity."]}, "run_times": {"this_property": ["r²SCAN DFPT Γ-point phonons, permittivity and Born charges with their ground state (14 atoms, 48 k-points, further k-points of its own for the field's response): 26 s on 16 vCPUs (AMD EPYC)."]}}